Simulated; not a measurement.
{"formula": "Y3Ir2", "space_group": "P-3m1", "property": "orbital make-up of the electronic states", "method": {"name": "r²SCAN, with Löwdin's projections of the states", "program": "our DFT code", "known_error": "In our tests on 61 crystals, our DFT code and VASP agreed within 0.05 eV on a centre and 1 point on a share nine times in ten, but another choice of orbitals often changes a share by 10 to 60% of itself, and typically moves a centre by 0.1 eV, or by 0.3 for an early metal's d and 0.7 for a metal's p."}, "notes": ["Our DFT code projects the states on free atoms' orbitals, made orthogonal by Löwdin's method, and our own script averages over energy, so counts and shares are approximate.", "A shell's centre is the mean energy of the middle 80% of its filled states, over all its element's atoms, and its marks are the means around their 10% and 90% points. Its count includes its share of the bonds, so a formally empty shell has one too.", "Energies are from the Fermi level, and states are counted down to −12 eV, or −17 for Y 4d. A shell may have gaps between its marks, so its centre is a mean and needn't be a level. Weight in a distant band can pull a mark far out, and the centre too.", "Densities of states are of both spins, and are converged to about 5%, except beside narrow peaks and in dips. Those at the Fermi level are averaged over about 0.1 eV, so beside a steep edge they take in its tail.", "The rest of the states lies in shells that aren't named, such as most elements' outer s, or in no orbital, as between the atoms. Most metals' empty p shells aren't projected on, so their neighbours' counts and shares take in part of that weight.", "The d shell of Y is wide enough to take in part of the neighbours' states, so its weight in the filled states and at the Fermi level can be too high.", "These states are calculated without spin–orbit coupling, which would split Ir 5d."], "values": {"filled_shells": {"Y 4d": {"electrons_per_atom": 2.0, "centre_eV": -2.24, "lower_mark_eV": -4.0, "upper_mark_eV": -0.4}, "Ir 5d": {"electrons_per_atom": 8.1, "centre_eV": -2.43, "lower_mark_eV": -3.4, "upper_mark_eV": -1.6}}, "states_at_the_fermi_level_per_eV_per_atom": 0.54, "mean_states_per_eV_per_atom_in_ranges_from_the_fermi_level": {"−1.5 to 0 eV": 0.47, "−0.3 to 0 eV": 0.56, "0 to 0.3 eV": 0.53, "0 to 1.5 eV": 0.5}, "shares_at_the_fermi_level_percent": {"Y 4d": 66, "Ir 5d": 9, "the rest": 24}, "states_at_the_fermi_level_per_eV_per_atom_of_its_element": {"Y 4d": 0.6, "Ir 5d": 0.13}}, "structure": {"cell": {"a": 4.757, "c": 6.002}, "sites": [["Y", "1a", 0, 0, 0], ["Y", "2d", "1/3", "2/3", 0.3357], ["Ir", "2d", "1/3", "2/3", 0.831]], "relaxed_in": "r²SCAN", "starting_structure": "a calculated one from the Alexandria database"}, "ground_state": {"method": "r²SCAN", "program": "our DFT code", "energy_above_hull_meV_per_atom": 14, "magnetic_order": "none"}, "notes_on_the_results": {"notes": ["Within 1.5 eV of the Fermi level the density of states, per eV and atom and averaged over about 0.1 eV, is highest (1.49) at the lower end of that range. Within 1.5 eV of the Fermi level it is lowest (0.16) at −1.25 eV."]}, "run_times": {"this_property": ["Our DFT code, r²SCAN single point with density of states (5 atoms, 486 k-points, 2,816-point k-mesh for the density of states): 18 s on 4 vCPUs (AMD EPYC)."]}}